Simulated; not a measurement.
{"formula": "Dy2Te5O13", "space_group": "P-1", "property": "one free layer's structure and bands, and the energy to peel it off the crystal", "method": {"name": "r²SCAN+rVV10, with HSE06 for the gap that is marked so", "program": "our DFT code", "known_error": "In our tests its exfoliation energies lay within the wide scatter of measurements for three crystals and 35% under the one measurement for a fourth, the gaps of 11 monolayers were on average a fifth narrower than tunnelling spectra give on a substrate (which itself narrows them), and the ionisation energies of three dichalcogenides were within 0.15 eV of the usual values on a substrate, so that with the narrow gaps their affinities came out 0.4 to 0.6 eV too large, while wide-gap BN's ionisation energy was 1.5 eV too small. Those tests were all without HSE06."}, "notes": ["Here k is in the reciprocal vectors of the layer's cell.", "The band edges leave out the 4f levels of Dy, which may really lie in the gap and set the ionisation energy or the affinity.", "The layer's values leave out spin–orbit coupling, which can narrow a gap by several tenths of an eV, and move its edges, where they have Te states.", "The shortest contact between the crystal's layers is Te–O.", "The layer was relaxed with about 14 Å of vacuum between its images, keeping its symmetry, and wasn't tested for distortions or unstable vibrations. Its cell is converged to about 0.3% by its stress, with any steps made between relaxations in fixed cells.", "The space group and the ground state are the bulk crystal's, as are the sizes of the errors in the later notes, though their warnings about the method hold for the layer too.", "The remaining notes are on the crystal's structure and ground state.", "Dy is calculated as trivalent, with its 4f electrons held in the core, so their moment and levels are left out. Its PAW file is pslibrary's, regenerated with an added f projector that was set by agreement with VASP.", "The gap in r²SCAN+rVV10 is usually too narrow, but the 4f levels that are left out, above all Pr's and Tb's, can really lie inside a wide gap, and make the real one narrower still.", "The ground state's values with spin–orbit coupling are our DFT code's without it, plus the changes that VASP finds in r²SCAN, since our DFT code can't add it with our PAW files that hold 4f electrons in the core."], "caution": "Some of these results are doubtful; see the notes after them.", "structure": {"free_layer": {"layer_group_in_its_standard_setting": "p-1", "cell": {"a": 6.967, "b": 8.556, "gamma": 104.65}, "columns": ["element", "x", "y", "height_Å"], "atoms": [["Dy", 0.0212, 0.7678, -2.537], ["Dy", 0.5652, 0.9675, -1.902], ["Dy", 0.4348, 0.0325, 1.902], ["Dy", 0.9788, 0.2322, 2.537], ["Te", 0.7564, 0.8748, -5.389], ["Te", 0.8782, 0.3022, -3.757], ["Te", 0.4614, 0.588, -3.127], ["Te", 0.1333, 0.1503, -1.111], ["Te", 0.7124, 0.3803, -0.292], ["Te", 0.2876, 0.6197, 0.292], ["Te", 0.8667, 0.8497, 1.111], ["Te", 0.5386, 0.412, 3.127], ["Te", 0.1218, 0.6978, 3.757], ["Te", 0.2436, 0.1253, 5.389], ["O", 0.5769, 0.6748, -5.016], ["O", 0.9849, 0.8468, -4.62], ["O", 0.6877, 0.0055, -4.073], ["O", 0.963, 0.5133, -3.188], ["O", 0.3365, 0.756, -2.995], ["O", 0.0859, 0.2275, -2.933], ["O", 0.6887, 0.2374, -2.421], ["O", 0.6876, 0.7194, -2.315], ["O", 0.2537, 0.0042, -1.941], ["O", 0.3562, 0.5101, -1.272], ["O", 0.8881, 0.9883, -1.126], ["O", 0.0655, 0.6817, -0.38], ["O", 0.5349, 0.1744, -0.031], ["O", 0.4651, 0.8256, 0.031], ["O", 0.9345, 0.3183, 0.38], ["O", 0.1119, 0.0117, 1.126], ["O", 0.6438, 0.4899, 1.272], ["O", 0.7463, 0.9959, 1.941], ["O", 0.3124, 0.2806, 2.315], ["O", 0.3113, 0.7626, 2.421], ["O", 0.9141, 0.7724, 2.933], ["O", 0.6635, 0.244, 2.995], ["O", 0.037, 0.4867, 3.188], ["O", 0.3123, 0.9945, 4.073], ["O", 0.0151, 0.1531, 4.62], ["O", 0.4231, 0.3252, 5.016]], "relaxed_in": "r²SCAN+rVV10"}, "bulk_crystal": {"cell": {"a": 6.933, "b": 8.575, "c": 10.477, "alpha": 88.89, "beta": 86.71, "gamma": 74.99}, "sites": [["Dy", "2i", 0.0034, 0.2652, 0.2636], ["Dy", "2i", 0.4474, 0.4721, 0.3205], ["Te", "2i", 0.1237, 0.3464, 0.6071], ["Te", "2i", 0.1556, 0.8056, 0.1354], ["Te", "2i", 0.2743, 0.3944, 0.9815], ["Te", "2i", 0.2916, 0.8811, 0.4708], ["Te", "2i", 0.4321, 0.9039, 0.8038], ["O", "2i", 0.0466, 0.3494, 0.063], ["O", "2i", 0.0595, 0.0175, 0.1915], ["O", "2i", 0.0609, 0.8195, 0.5319], ["O", "2i", 0.0624, 0.2686, 0.7805], ["O", "2i", 0.1217, 0.49, 0.3933], ["O", "2i", 0.2361, 0.4946, 0.6844], ["O", "2i", 0.3113, 0.7338, 0.7911], ["O", "2i", 0.3299, 0.7427, 0.2688], ["O", "2i", 0.3339, 0.2231, 0.2777], ["O", "2i", 0.3353, 0.514, 0.1149], ["O", "2i", 0.3412, 0.9835, 0.6252], ["O", "2i", 0.4606, 0.1928, 0.0175], ["O", "2i", 0.4649, 0.6733, 0.4963]], "relaxed_in": "r²SCAN+rVV10", "starting_structure": "a measured one from the Crystallography Open Database"}}, "values": {"exfoliation_energy_meV_per_Å2": 47.5, "exfoliation_energy_meV_per_atom": 68, "layer_band_gap_eV": 3.55, "layer_gap_is_direct": null, "layer_least_direct_gap_eV": 3.58, "layer_least_direct_gap_at": "k = (0.5, 0)", "layer_band_gap_hse06_eV": 4.33, "layer_ionisation_energy_eV": 5.83, "layer_electron_affinity_eV": 2.29, "layer_magnetic_order_without_4f_moments": "none", "layer_thickness_between_outermost_nuclei_Å": 10.78, "layer_strain_when_freed_percent": {"least": -0.3, "greatest": 0.7}, "layer_spacing_in_the_crystal_Å": 10.46, "shortest_contact_between_layers_Å": 2.75}, "ground_state": {"method": "r²SCAN+rVV10", "program": "our DFT code", "energy_above_hull_meV_per_atom": 7, "magnetic_order_without_4f_moments": "none"}, "notes_on_the_results": {"notes": ["The layer's gap comes out indirect, with its valence top at k = (0.5, 0) and its conduction bottom at a point near k = (0.1, −0.26), but by under 0.1 eV, too little for the method to settle.", "In HSE06, by our DFT code, at the same positions and without spin–orbit coupling, the layer's gap is 4.33 eV, direct or nearly so. The crystal's gap in HSE06 is 4.18 eV."]}, "run_times": {"this_property": ["Our DFT code, r²SCAN+rVV10 single point, 11 runs (40 atoms): from 15 s to 20 s (both of those: 36 k-points) on 16 vCPUs (AMD EPYC), summing to 3.2 min.", "Our DFT code, r²SCAN+rVV10 relaxation in a fixed cell, 5 runs (40 atoms, 12 k-points, cell with vacuum): from 27 s (8 steps) to 47 s (10 steps) on 16 vCPUs, summing to 3.0 min.", "Our DFT code, r²SCAN+rVV10 single point with band energies, 3 runs (40 atoms, 12 k-points, cell with vacuum): from 58 s (bands at 30 k-points) to 2.4 min (bands at 55 k-points) on 16 vCPUs, summing to 4.4 min.", "Our DFT code, HSE06 single point with band energies, 2 runs (40 atoms): 5.8 min (12 k-points, bands at 4 k-points) and 21 min (6 k-points, bands at 2 k-points, cell with vacuum) on 32 vCPUs (AMD EPYC).", "Together these used 17 vCPU-hours."]}}